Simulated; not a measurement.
{"formula": "Ni2Rh3", "space_group": "C2/m", "property": "relaxed structure and formation energy", "method": {"name": "r²SCAN", "program": "dft", "known_error": "On magnetic metals in our tests, it missed measured formation enthalpies by 0.08 eV per atom and volumes by 2% on average. Its competing phases and elements may have used any of our builds. Put on one zero, their energies agreed within 0.13 meV per atom in nine of ten, but about one magnetic run in fifty ended in another state."}, "notes": ["A learned potential took the relaxation's first steps, and DFT finished it. No distortion of lower symmetry was looked for, except any that an order of spins or orbitals brings, so the crystal may be unstable against one.", "The hull is built from a list of measured and predicted phases of these elements, in the same method. Most of those were relaxed by a learned potential and then loosely by DFT, which in a few left the potential's cell as it was.", "In our tests the cohesive energies of 22 transition metals missed by 0.4 eV per atom on average, and a compound carries its elements' errors in proportion.", "The states at the Fermi level are averaged over about 0.1 eV.", "A label such as Rh1 counts that element's sites, in the structure's order.", "The formation energy is relative to ferromagnetic fcc Ni and fcc Rh.", "Our list of phases has no other structure of this formula, so none was compared.", "r²SCAN can give a metal moments that are too large, or that the real one lacks, and can choose the wrong order."], "values": {"formation_energy_eV_per_atom": 0.032, "energy_above_hull_meV_per_atom": 33, "cohesive_energy_eV_per_atom": 5.09, "band_gap_eV": 0.0, "states_at_fermi_level_per_eV_per_atom": 1.27, "unenhanced_sommerfeld_coefficient_mJ_per_K2_per_mol_of_atoms": 3.0, "density_g_per_cm3": 11.16, "volume_Å3_per_atom": 12.68, "magnetic_order": "ferromagnetic", "kind_of_order_is_decided_in_this_method": true, "net_moment_μB_per_formula_unit": 3.38, "dimensions_of_bonding": 3, "is_polar": false, "nearest_neighbours_Å": {"Rh–Rh": 2.57, "Ni–Ni": 2.58, "Ni–Rh": 2.59}, "neighbours": {"Ni": "3 Ni (2 at 2.58 and 1 at 2.66 Å) and 9 Rh at 2.59 to 2.67 Å [cuboctahedron]", "Rh1": "6 Ni (2 at 2.59 and 4 at 2.61 Å) and 6 Rh (4 at 2.63 and 2 at 2.64 Å) [cuboctahedron]", "Rh2": "6 Rh (1 at 2.57, 2 at 2.63 and 3 at 2.64 Å) and 6 Ni at 2.59 to 2.67 Å [cuboctahedron]"}, "lowest_mixture_of_other_formulas": [{"formula": "Ni4Rh", "space_group": "I4/m", "share_of_atoms": 0.5, "formation_energy_eV_per_atom": -0.002, "structure_is_from": "Alexandria"}, {"formula": "Rh", "share_of_atoms": 0.5}], "energy_above_that_mixture_meV_per_atom": 33}, "structure": {"cell": {"a": 8.262, "b": 3.682, "c": 5.863, "beta": 134.69}, "sites": [["Ni", "4i", 0.3955, 0, 0.1952], ["Rh", "2a", 0, 0, 0], ["Rh", "4i", 0.1964, 0, 0.599]], "relaxed_in": "r²SCAN", "before_relaxation": {"source": "a calculated one from the Alexandria database", "space_group": "C2/m", "cell": {"a": 8.275, "b": 3.726, "c": 5.863, "beta": 133.98}, "sites": [["Ni", "4i", 0.3984, 0, 0.2001], ["Rh", "2a", 0, 0, 0], ["Rh", "4i", 0.1991, 0, 0.604]]}}, "notes_on_the_results": {"notes": ["The relaxed crystal is itself among the listed phases, one from Alexandria."]}, "run_times": {"relaxation_and_ground_state": ["The learned potential PET-OMat, first guess at the structure, which DFT may not use (5 atoms): 8 s on 4 vCPUs (AMD EPYC).", "r²SCAN single point, 8 runs (5 atoms): from 11 s (144 k-points, spin-polarised) to 60 s (768 k-points, spin-polarised, light settings) on 4 vCPUs (AMD EPYC), summing to 3.8 min.", "r²SCAN single point, 23 runs (spin-polarised): from 8 s (10 atoms, 384 k-points, light settings) to 27 s (5 atoms, 1,296 k-points) on 16 vCPUs, summing to 5.4 min.", "r²SCAN relaxation, 3 runs (spin-polarised, 5 steps): from 15 s to 20 s (both of those: 5 atoms, 640 k-points) on 16 vCPUs (AMD EPYC), summing to 51 s.", "r²SCAN single point with band energies, 2 runs (5 atoms, 1,296 k-points, bands at 407 k-points, spin-polarised): 14 to 18 s each on 16 vCPUs (AMD EPYC).", "Together these used 2.1 vCPU-hours."]}}